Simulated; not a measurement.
{"formula": "Sr3Ca4Bi4", "space_group": "Immm", "property": "relaxed structure and formation energy", "method": {"name": "r²SCAN+rVV10", "program": "dft"}, "notes": ["A learned potential took the relaxation's first steps, and DFT finished it. No distortion of lower symmetry was looked for, except any that an order of spins or orbitals brings, so the crystal may be unstable against one.", "The values with spin–orbit coupling rest on a further run, with no atom moved and the spins started along c. All the others leave it out. In our tests on four compounds of Pb, formation energies lay 0.12 eV per atom below measured enthalpies on average without the coupling, and 0.03 below with it.", "The hull is built from a list of measured and predicted phases of these elements, in the same method. Most of those were relaxed by a learned potential and then loosely by DFT, which in a few left the potential's cell as it was.", "Without spin–orbit coupling, which lowers free atoms of Tl, Pb, Bi and Po, the cohesive energy is too high.", "The states at the Fermi level are averaged over about 0.1 eV.", "A label such as Sr1 counts that element's sites, in the structure's order.", "The formation energy is relative to fcc Sr (ferromagnetic in r²SCAN+rVV10, unlike the real metal; the moments lower that metal by about 8 meV per Sr atom), fcc Ca and rhombohedral Bi.", "Our list of phases has no other structure of this formula, so none was compared."], "caution": "Some of these results are doubtful; see the notes after them.", "structure": {"cell": {"a": 4.698, "b": 9.695, "c": 17.208}, "sites": [["Sr", "2a", 0, 0, 0], ["Sr", "4j", 0.5, 0, 0.3955], ["Ca", "8l", 0, 0.3023, 0.3254], ["Bi", "4h", 0, 0.2218, 0.5], ["Bi", "4i", 0, 0, 0.2354]], "relaxed_in": "r²SCAN+rVV10", "before_relaxation": {"source": "a calculated one from the Alexandria database", "space_group": "Immm", "cell": {"a": 4.752, "b": 9.782, "c": 17.437}, "sites": [["Sr", "2a", 0, 0, 0], ["Sr", "4j", 0.5, 0, 0.3949], ["Ca", "8l", 0, 0.3031, 0.3262], ["Bi", "4h", 0, 0.2198, 0.5], ["Bi", "4i", 0, 0, 0.236]]}}, "values": {"formation_energy_eV_per_atom": -0.948, "energy_above_hull_meV_per_atom": 102, "cohesive_energy_eV_per_atom": 3.21, "band_gap_eV": 0.0, "states_at_fermi_level_per_eV_per_atom": 0.33, "unenhanced_sommerfeld_coefficient_mJ_per_K2_per_mol_of_atoms": 0.78, "density_g_per_cm3": 5.34, "volume_Å3_per_atom": 35.62, "magnetic_order": "ferromagnetic", "kind_of_order_is_decided_in_this_method": false, "net_moment_μB_per_formula_unit": 1.99, "formation_energy_with_spin_orbit_eV_per_atom": -0.927, "band_gap_with_spin_orbit_eV": 0.0, "states_at_fermi_level_with_spin_orbit_per_eV_per_atom": 0.34, "dimensions_of_bonding": 3, "is_polar": false, "nearest_neighbours_Å": {"Ca–Bi": 3.1, "Sr–Bi": 3.58, "Sr–Sr": 3.6}, "neighbours": {"Sr1": "6 Bi (4 at 3.58 and 2 at 4.05 Å) and 8 Ca at 4.27 Å", "Sr2": "1 Sr at 3.60 Å, 6 Bi (2 at 3.62 and 4 at 3.66 Å) and 4 Ca at 3.95 Å", "Ca": "4 Bi (1 at 3.10, 2 at 3.21 and 1 at 3.31 Å), 3 Ca (2 at 3.64 and 1 at 3.83 Å) and 5 Sr (2 at 3.95, 1 at 4.26 and 2 at 4.27 Å)", "Bi1": "2 Ca at 3.10 Å (151° apart) and 6 Sr (2 at 3.58 and 4 at 3.66 Å)", "Bi2": "6 Ca (4 at 3.21 and 2 at 3.31 Å) and 3 Sr (2 at 3.62 and 1 at 4.05 Å)"}, "lowest_mixture_of_other_formulas": [{"formula": "Ca5Bi3", "space_group": "Pnma", "share_of_atoms": 0.436, "formation_energy_eV_per_atom": -1.048, "structure_is_from": "the Materials Project"}, {"formula": "Sr5Bi3", "space_group": "P6_3/mcm", "share_of_atoms": 0.291, "formation_energy_eV_per_atom": -1.096, "structure_is_from": "the Materials Project"}, {"formula": "SrCaBi", "space_group": "I4/mmm", "share_of_atoms": 0.273, "formation_energy_eV_per_atom": -1.004, "structure_is_from": "our own calculations"}], "energy_above_that_mixture_meV_per_atom": 102}, "notes_on_the_results": {"notes": ["A rougher run with slight opposed spins ended close enough in energy to parallel spins that those may not be the lowest, so the kind of order isn't decided.", "DFT often gives a metal weak moments that the real one lacks, so this one's may not be real."], "on_the_method": {"known_error": "On compounds with a large volume per atom in our tests, it missed measured formation enthalpies by 0.06 eV per atom and volumes by 1.7% on average. Its competing phases and elements may have used any of our builds. Put on one zero, their energies agreed within 0.13 meV per atom in nine of ten, but about one magnetic run in fifty ended in another state."}}, "run_times": {"relaxation_and_ground_state": ["The learned potential PET-MAD, first guess at the structure, which DFT may not use (11 atoms): 11 s on 4 vCPUs (Intel Xeon).", "r²SCAN+rVV10 single point, 2 runs (11 atoms): 19 s (80 k-points, light settings) and 29 s (24 k-points, spin-polarised) on 4 vCPUs (Intel Xeon).", "r²SCAN+rVV10 single point, 8 runs (spin-polarised, light settings): from 9 s (11 atoms, 80 k-points) to 27 s (22 atoms, 40 k-points) on 16 vCPUs, summing to 2.1 min.", "r²SCAN+rVV10 relaxation, 4 runs (11 atoms): from 11 s (120 k-points, 5 steps) to 59 s (225 k-points, spin-polarised, 4 steps) on 16 vCPUs, summing to 1.8 min.", "r²SCAN+rVV10 single point with band energies, 2 runs (11 atoms, 225 k-points, spin-polarised): 14 s (bands at 11 k-points) and 26 s (bands at 116 k-points) on 16 vCPUs (AMD EPYC).", "r²SCAN+rVV10 single point with density of states (11 atoms, 48 k-points, 384-point k-mesh for the density of states, spin-polarised): 13 s on 16 vCPUs (AMD EPYC).", "r²SCAN+rVV10+SOC single point with density of states (11 atoms, 48 k-points, 384-point k-mesh for the density of states): 63 s on 16 vCPUs (Intel Xeon).", "Together these used 96 vCPU-minutes."]}}